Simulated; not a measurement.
{"formula": "Y2Zn3Sn3", "space_group": "Pmmm", "property": "Mössbauer parameters", "of": {"nucleus": "119Sn"}, "method": {"name": "r²SCAN", "program": "dft", "known_error": "In our tests its isomer shifts missed 27 measured ones by 0.12 mm/s on average, and its splittings were typically a quarter off, and too large for tin(II)."}, "notes": ["The parameters are for atoms at rest. Velocities are for the γ ray of 23.87 keV. The splitting has the sign of eQVzz, for the excited level's tabulated quadrupole moment Q of −132 mb (Stone, IAEA, INDC(NDS)-0833, 2021). A site's number counts its element's sites in the structure's order.", "The isomer shift is against CaSnO₃ or SnO₂, from the density at the nucleus by a straight line that is fitted to the measured shifts of 27 sites. How well it ranks similar crystals hasn't been tested.", "Spin–orbit coupling is left out, which can move the gradients at and beside Sn. In our tests it moved some heavy elements' by next to nothing, and Bi's in Bi₂Se₃ by over half.", "The remaining notes are on the crystal's structure and ground state.", "r²SCAN puts grey tin, the reference for Sn, about 0.1 eV per atom too far below white tin, the metal (against the real difference in Mehl et al., arXiv:2010.07168). So a metal's formation energy can be about 0.1 eV too high for each Sn atom, as our fit to measured intermetallics also finds, with a wide scatter. That changes its energy above the hull only where elemental Sn is a competing phase."], "structure": {"cell": {"a": 4.431, "b": 4.461, "c": 8.826}, "sites": [["Y", "2q", 0, 0, 0.248], ["Zn", "1e", 0, 0.5, 0], ["Zn", "2t", 0.5, 0.5, 0.2233], ["Sn", "1b", 0.5, 0, 0], ["Sn", "1d", 0.5, 0, 0.5], ["Sn", "1g", 0, 0.5, 0.5]], "relaxed_in": "r²SCAN", "starting_structure": "a guess, made by putting other elements into a known structure and scaling its cell"}, "values": {"sites": {"Sn1": {"isomer_shift_mm_per_s": 2.04, "quadrupole_splitting_mm_per_s": -1.6, "Vzz_1e21_V_per_m2": 19.2, "asymmetry": 0.08, "Vzz_axis": "along b"}, "Sn2": {"isomer_shift_mm_per_s": 2.23, "quadrupole_splitting_mm_per_s": -1.75, "Vzz_1e21_V_per_m2": 20.0, "asymmetry": 0.56, "Vzz_axis": "along b"}, "Sn3": {"isomer_shift_mm_per_s": 2.22, "quadrupole_splitting_mm_per_s": -1.63, "Vzz_1e21_V_per_m2": 19.2, "asymmetry": 0.39, "Vzz_axis": "along a"}}, "mean_isomer_shift_mm_per_s": 2.17}, "ground_state": {"method": "r²SCAN", "program": "dft", "energy_above_hull_meV_per_atom": 119, "magnetic_order": "none"}, "notes_on_the_results": {"notes": ["By Löwdin's projections, Sn1's valence shell holds 1.52 s and 3.38 p electrons, of which the p orbital along the axis of Vzz holds 1.06 electrons, and the two across it 1.16 each on average; Sn2's valence shell holds 1.45 s and 2.88 p electrons, of which the p orbital along the axis of Vzz holds 0.81 electrons, and the two across it 1.03 each on average; Sn3's valence shell holds 1.46 s and 2.88 p electrons, of which the p orbital along the axis of Vzz holds 0.82 electrons, and the two across it 1.03 each on average. These counts move charge from anions to cations, so they compare only between sites with like neighbours, and to about 0.03 electron. In our tests such counts followed large changes of a gradient, but not always those of about 10%. In a few test crystals an s electron was worth about +3.6 mm/s of shift, and a p electron −0.4."]}, "run_times": {"this_property": ["r²SCAN single point with electric field gradients, 2 runs (8 atoms): 10 s (1,000 k-points) and 19 s (2,352 k-points) on 16 vCPUs (AMD EPYC).", "r²SCAN single point (8 atoms, 540 k-points): 34 s on 4 vCPUs (AMD EPYC).", "Together these used 10 vCPU-minutes."]}}